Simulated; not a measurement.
{"formula": "Ti5WRu6", "space_group": "Immm", "property": "Mössbauer parameters", "of": {"nucleus": "99Ru"}, "method": {"name": "r²SCAN", "program": "dft", "known_error": "In our tests its isomer shifts missed 11 measured ones by 0.06 mm/s on average, of a range of 1.9."}, "notes": ["The parameters are for atoms at rest. Velocities are for the γ ray of 89.4 keV. The coupling is eQVzz, for the excited level's tabulated quadrupole moment Q of +231 mb (Stone, IAEA, INDC(NDS)-0833, 2021). A site's number counts its element's sites in the structure's order.", "The isomer shift is against Ru metal, from the density at the nucleus by a straight line that is fitted to the measured shifts of 11 sites. Four of those are complex ions, which we calculated in salts of our own choice. We haven't compared this nucleus's calculated couplings with measured ones.", "Spin–orbit coupling is left out, which can move the gradients at and beside W. In our tests it moved some heavy elements' by next to nothing, and Bi's in Bi₂Se₃ by over half."], "values": {"sites": {"Ru1": {"isomer_shift_mm_per_s": 0.03, "quadrupole_coupling_mm_per_s": -0.11, "Vzz_1e21_V_per_m2": -1.44, "asymmetry": 0.6, "Vzz_axis": "along a"}, "Ru2": {"isomer_shift_mm_per_s": 0.02, "quadrupole_coupling_mm_per_s": -0.08, "Vzz_1e21_V_per_m2": -1.08, "asymmetry": 0.09, "Vzz_axis": "along its bonds to Ti and W"}}, "mean_isomer_shift_mm_per_s": 0.02}, "structure": {"cell": {"a": 4.34, "b": 6.144, "c": 13.021}, "sites": [["Ti", "2a", 0, 0, 0], ["Ti", "4i", 0, 0, 0.3355], ["Ti", "4j", 0.5, 0, 0.1683], ["W", "2d", 0.5, 0, 0.5], ["Ru", "4h", 0, 0.2527, 0.5], ["Ru", "8l", 0, 0.249, 0.1666]], "relaxed_in": "r²SCAN", "starting_structure": "a calculated one from the Alexandria database"}, "ground_state": {"method": "r²SCAN", "program": "dft", "energy_above_hull_meV_per_atom": 53, "magnetic_order": "none"}, "notes_on_the_results": {"notes": ["At Ru1, a coarser mesh of k-points changes the quadrupole coupling by 0.01 mm/s.", "At Ru2, a coarser mesh of k-points changes the quadrupole coupling by 0.01 mm/s.", "By Löwdin's projections, Ru1's d orbitals hold 7.38 electrons, and dxy + dx²−y² − (dxz + dyz)/2 − dz² is +0.05, with z along the axis of Vzz; Ru2's d orbitals hold 7.40 electrons, and dxy + dx²−y² − (dxz + dyz)/2 − dz² is +0.05, with z along the axis of Vzz. These counts move charge from anions to cations, so they compare only between sites with like neighbours, and to about 0.03 electron. A positive imbalance makes Vzz more positive, but uneven p orbitals, which aren't counted, often outweigh it."]}, "run_times": {"this_property": ["r²SCAN single point with electric field gradients, 2 runs (12 atoms): 15 s (540 k-points) and 28 s (1,125 k-points) on 16 vCPUs (Intel Xeon).", "r²SCAN single point (12 atoms, 540 k-points): 26 s on 16 vCPUs (Intel Xeon).", "Together these used 18 vCPU-minutes."]}}